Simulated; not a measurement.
{"formula": "BaMo2O2(P2O7)2", "space_group": "P2_1/c", "property": "surface energy and band edges", "of": {"face": "(0 0 1)", "terminations": ["O (out of OP), with 2 O at 0.09 Å, Ba at 0.45 Å, P (out of OP) at 0.96 Å, MoO2 at 1.66 Å, 2 O at 1.94 Å, O2P2 at 2.36 Å, 2 O at 2.77 Å, MoO2 at 3.06 Å, OP at 3.79 Å, 2 O at 3.91 Å, Ba at 4.27 Å, 2 O at 4.63 Å, OP at 4.75 Å and MoO2 at 5.47 Å beneath it as cut", "O (out of OP), with 2 O at 0.09 Å, P (out of OP) at 0.96 Å, MoO2 at 1.66 Å, 2 O at 1.94 Å, O2P2 at 2.36 Å, 2 O at 2.77 Å, MoO2 at 3.06 Å, OP at 3.79 Å, 2 O at 3.91 Å, Ba at 4.27 Å, 2 O at 4.63 Å, OP at 4.75 Å and MoO2 at 5.47 Å beneath it as cut"]}, "method": {"name": "r²SCAN+U (U = 2.7 eV on Mo) on a slab", "program": "dft"}, "notes": ["The cut isn't flat, but goes round some atoms.", "The cut breaks 6.2 Ba–O (2.62 to 3.15 Å), 2.5 Mo–O (2.18 Å) and 2.5 P–O (1.60 Å) bonds per nm², for the two new faces together.", "The slab's two sides differ, so its energy and stress are their means, and any pair of numbers is in the order of the terminations.", "With a U, the d or f electrons at a face may have several states, and no other was sought.", "The slab is bare and stoichiometric. A learned potential (PET-OMat) chose its cut.", "The remaining notes are on the crystal's structure and ground state.", "A real form can lie above another if it is made at high pressure or temperature. DFT can also misrank two forms, as r²SCAN puts rutile above anatase, and hcp Co above bcc.", "The gap in r²SCAN+U may be too narrow, but a U on Mo or W can also open a gap in a crystal that is really a metal.", "r²SCAN+U can choose the wrong magnetic order, or give one to a crystal that really has none.", "A U can give moments to a compound with one d electron that really has none, as it does the metal SrVO₃, and VO₂, whose ions really pair."], "caution": "Some of these results are doubtful; see the notes after them.", "values": {"mean_surface_energy_J_per_m2": null, "ionisation_energy_eV": null, "electron_affinity_eV": null}, "structure": {"cell": {"a": 6.482, "b": 12.419, "c": 9.184, "beta": 123.85}, "sites": [["Ba", "2a", 0, 0, 0], ["Mo", "4e", 0.4601, 0.1895, 0.6601], ["P", "4e", 0.1238, 0.6931, 0.9338], ["P", "4e", 0.3447, 0.5556, 0.2499], ["O", "4e", 0.1547, 0.211, 0.6627], ["O", "4e", 0.1802, 0.5297, 0.3086], ["O", "4e", 0.1824, 0.5863, 0.0459], ["O", "4e", 0.1884, 0.6719, 0.8001], ["O", "4e", 0.2753, 0.7165, 0.5594], ["O", "4e", 0.326, 0.1542, 0.4516], ["O", "4e", 0.4664, 0.1474, 0.1517], ["O", "4e", 0.4938, 0.5387, 0.7419]], "relaxed_in": "r²SCAN+U (U = 2.7 eV on Mo)", "starting_structure": "a measured one from the Crystallography Open Database", "slab": {"atoms": 138, "thickness_A": 22.9, "surface_cell": {"a": 6.48, "b": 12.42, "gamma": 90.0}}}, "ground_state": {"method": "r²SCAN+U", "program": "dft", "energy_above_hull_meV_per_atom": 6, "magnetic_order": "antiferromagnetic", "kind_of_order_is_decided_in_this_method": false}, "notes_on_the_results": {"notes": ["Those differ slightly, which adds to the error of any difference between the runs, and can by itself fail a check.", "As cut, the slab has an electric field inside, from a polar cut or from charge that passes between its sides, and it wasn't relaxed. Another termination of this face needn't have one. Such a field tilts a slab's levels, and makes its energy depend on its thickness. So its figures are unreliable, and none is given as a value.", "The remaining notes are on the crystal's structure and ground state.", "The crystal lies 6 meV per atom above another structure of this formula, one from the Materials Project in space group P2_1/c too but with its atoms arranged differently.", "The magnetic order is undecided, since the lowest states are too close to rank with confidence.", "The gap depends on the order: in r²SCAN+U and on the same k-points, another state, with a net moment of 1.0 μB per formula unit, has a gap that is 0.06 eV narrower."], "on_the_method": {"known_error": "None applies, since it gives no value."}}, "run_times": {"this_property": ["The learned potential PET-OMat, first guess at the structure, which DFT may not use (46 atoms): 22 s on 4 vCPUs (AMD EPYC).", "The learned potential PET-OMat, screening and relaxations of candidate slabs, 4 runs: from 5.0 min (at most 96 atoms, 1 face) to 17 min (at most 96 atoms, 6 faces) on 16 vCPUs (AMD EPYC), summing to 44 min.", "r²SCAN+U relaxation in a fixed cell, 9 runs (spin-polarised): from 73 s (46 atoms, 24 k-points, 7 steps) to 12 min (230 atoms, 4 k-points, cell with vacuum, 8 steps) on 16 vCPUs (AMD EPYC), summing to 45 min.", "r²SCAN+U single point, 16 runs (spin-polarised): from 24 s (46 atoms, 4 k-points, cell with vacuum) to 19 min (92 atoms, 63 k-points, cell with vacuum) on 16 vCPUs (AMD EPYC), summing to 55 min.", "r²SCAN+U single point (138 atoms, 45 k-points, spin-polarised, cell with vacuum): 25 min on 32 vCPUs (AMD EPYC).", "r²SCAN+U single point with band energies, 4 runs (spin-polarised): from 22 s (46 atoms, 12 k-points, bands at 1 k-point) to 19 min (230 atoms, 4 k-points, bands at 14 k-points, cell with vacuum) on 16 vCPUs (AMD EPYC), summing to 31 min.", "HSE06 single point with band energies, 2 runs (46 atoms, 12 k-points, bands at 4 k-points, spin-polarised): 92 s to 1.9 min each on 32 vCPUs (AMD EPYC).", "PBEsol+U single point, 2 runs (46 atoms, 6 k-points, spin-polarised): 33 to 45 s each on 4 vCPUs (AMD EPYC).", "PBEsol+U search for the lowest filling of the orbitals (46 atoms, 6 k-points, spin-polarised, light settings): 88 s on 4 vCPUs (AMD EPYC).", "HSE06 single point, 2 runs (2 k-points, spin-polarised, cell with vacuum): 28 min (92 atoms) and 2.1 h (138 atoms) on 32 vCPUs.", "HSE06 single point (46 atoms, 4 k-points, spin-polarised, cell with vacuum): 23 min on 16 vCPUs (AMD EPYC).", "r²SCAN+U single point (138 atoms, 8 k-points, spin-polarised, cell with vacuum): 18 min on 32 vCPUs (AMD EPYC).", "Together these used 159 vCPU-hours.", "These runs were for 5 cuts of its faces together."]}}